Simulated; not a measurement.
{"formula": "VPd5P", "space_group": "P4/mmm", "property": "Bader charges", "method": {"name": "r²SCAN, with Bader's analysis of the density", "program": "our DFT code", "known_error": "In our tests on over 100 crystals, our DFT code's and VASP's mean charges of an element differed by 0.01 e in the median, and by about 0.3 e at most, in perchlorates, where our DFT code's match a calculation with all the electrons."}, "notes": ["Sites are numbered by element in the order of the structure's list, and are given only where an element's atoms differ by 0.05 e or more.", "A Bader charge is not an oxidation state: in a salt it's usually smaller, and in an alloy it also counts how the atoms share the space.", "Our own script averages the atoms' charges, and gives any maximum of the density on a bond between two like atoms of a non-metal or metalloid to those atoms.", "Electrons between the atoms, as in an electride, count as an atom's unless the density has a maximum there.", "The remaining notes are on the crystal's structure and ground state.", "r²SCAN can give a metal moments that are too large, or that the real one lacks, and can choose the wrong order."], "values": {"mean_charges_e": {"V": 1.26, "Pd": -0.26, "P": 0.04}, "charges_of_unlike_sites_e": {"Pd1": -0.45, "Pd2": -0.21}, "mean_basin_volumes_Å3": {"V": 10.5, "Pd": 16.2, "P": 12.4}}, "structure": {"cell": {"a": 3.898, "c": 6.835}, "sites": [["V", "1a", 0, 0, 0], ["Pd", "1c", 0.5, 0.5, 0], ["Pd", "4i", 0, 0.5, 0.2909], ["P", "1d", 0.5, 0.5, 0.5]], "relaxed_in": "r²SCAN", "starting_structure": "a calculated one from the Alexandria database"}, "ground_state": {"method": "r²SCAN", "program": "our DFT code", "energy_above_hull_meV_per_atom": 0, "magnetic_order": "ferromagnetic"}, "run_times": {"this_property": ["Our DFT code, r²SCAN single point with Bader charges (7 atoms, 980 k-points, spin-polarised): 76 s on 4 vCPUs (AMD EPYC)."]}}